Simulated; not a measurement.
{"formula": "PtGeF6", "space_group": "C2/m", "property": "spin–orbit splittings at the band edges", "method": {"name": "r²SCAN with spin–orbit coupling", "program": "dft", "known_error": "In our tests on 11 semiconductors with no atom heavier than tellurium, r²SCAN's split-off energies were typically 5% under the measured ones (in Carrier and Wei, arXiv:cond-mat/0403409), while its gaps are usually too narrow, and its spin splittings have had only one test against measurement (Sakano et al., arXiv:1205.3005)."}, "notes": ["The bands, and so the gap, were made self-consistent with spin–orbit coupling, with no atom moved.", "The crystal has an inversion, which with time reversal keeps every level twofold, so no band's spins are split.", "Coordinates of k are in the reciprocal axes of the conventional cell.", "The remaining notes are on the crystal's structure and ground state.", "In our tests on compounds of Rh, Ir, Pd, Pt or Au with oxygen or a halogen, the gap in r²SCAN+rVV10 was typically 30 to 50% narrower than HSE06's, which may itself be too wide.", "With spin–orbit coupling a gap in r²SCAN+rVV10 is usually too narrow, so it needn't be nearer the real one than the gap without."], "values": {"r²SCAN_gap_without_the_coupling_eV": 2.05, "r²SCAN_gap_with_the_coupling_eV": 1.85, "valence_top_at": "near k = (0.02, 0.34, −0.5)", "conduction_bottom_at": "near k = (0.02, 0.48, −0.5)", "valence_spin_splitting_meV": 0, "valence_spin_splitting_coefficient_α_eV_Å": 0, "conduction_spin_splitting_meV": 0, "conduction_spin_splitting_coefficient_α_eV_Å": 0}, "structure": {"cell": {"a": 8.929, "b": 5.308, "c": 4.56, "beta": 109.4}, "sites": [["Pt", "2a", 0, 0, 0], ["Ge", "2d", 0, 0.5, 0.5], ["F", "4i", 0.335, 0, 0.6142], ["F", "8j", 0.0959, 0.2535, 0.7921]], "relaxed_in": "r²SCAN+rVV10", "starting_structure": "a calculated one from the Alexandria database"}, "ground_state": {"method": "r²SCAN+rVV10", "program": "dft", "energy_above_hull_meV_per_atom": 48, "magnetic_order": "none"}, "notes_on_the_results": {"notes": ["Without the coupling, neither edge is a threefold level that lies clear of the other bands, so no split-off energy is given.", "The remaining notes are on the crystal's structure and ground state.", "The crystal's relaxation began in space group P-1 with 8 atoms in the primitive cell, and ended within 0.03 Å of the higher symmetry of space group C2/m."]}, "run_times": {"this_property": ["r²SCAN single point, 2 runs (8 atoms): 6 s (105 k-points) and 8 s (392 k-points) on 4 vCPUs (AMD EPYC).", "r²SCAN single point with band energies, 2 runs (8 atoms, 105 k-points): 5 s (bands at 23 k-points) and 10 s (bands at 152 k-points) on 4 vCPUs (AMD EPYC).", "r²SCAN+SOC single point with band energies (8 atoms, 105 k-points, with a search for the band edges over many further k-points): 9 s on 16 vCPUs (AMD EPYC).", "Together these used 4.3 vCPU-minutes."]}}